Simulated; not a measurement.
{"material": "amorphous Sb₃₁As₁₉Se₅₀", "nominal_atomic_percent": {"As": 19.0, "Sb": 31.0, "Se": 50.0}, "how_its_cells_were_made": "A learned potential (a NEP) cooled 6 melts of about 100 atoms (starting temperature 1200 K) at 0.7 K/ps, under 0.3 GPa, and another, PET-MAD, annealed them. VASP, in r²SCAN+rVV10 without spin, then relaxed each glass's atoms and volume at 0 K. The melts were cooled under a load, which was chosen to bring six trial glasses near their measured densities. So fast a quench leaves more disorder than a real glass has, and the composition may really crystallise or unmix.", "cell": "Number 2 of 6. One cell's values scatter about the glass's.", "atoms_in_the_cell": {"As": 19, "Sb": 31, "Se": 50}, "structure": {"method": "A learned potential's quench, last relaxed in r²SCAN+rVV10 by our DFT code.", "cubic_cell_side_angstrom": 14.404, "positions_angstrom": {"As": [[10.13, 7.65, 12.86], [4.15, 1.24, 7.69], [9.28, 3.78, 10.98], [2.83, 9.22, 7.14], [0.3, 9.13, 5.34], [4.65, 5.84, 12.36], [12.81, 7.23, 0.09], [14.21, 7.82, 7.42], [0.98, 6.02, 6.2], [6.84, 6.5, 13.52], [2.3, 8.94, 9.59], [12.33, 0.29, 1.94], [8.6, 1.06, 13.3], [6.43, 13.43, 1.66], [7.3, 2.83, 12.16], [14.12, 5.3, 13.66], [7.11, 5.39, 3.16], [3.16, 6.62, 9.48], [3.21, 6.73, 6.98]], "Sb": [[13.03, 3.64, 1.08], [5.22, 3.03, 4.31], [10.72, 10.24, 13.42], [8.11, 1.14, 1.6], [5.94, 13.45, 4.33], [8.53, 11.3, 2.0], [9.66, 13.54, 5.29], [11.05, 2.73, 12.74], [3.19, 9.94, 1.42], [7.47, 3.25, 7.65], [12.01, 7.75, 10.89], [1.05, 14.14, 14.32], [0.87, 4.01, 7.98], [6.78, 13.25, 8.17], [5.51, 9.6, 4.48], [4.71, 6.18, 2.32], [9.08, 6.31, 8.98], [4.23, 0.55, 1.19], [14.37, 11.41, 8.64], [0.85, 13.96, 4.19], [7.45, 6.8, 5.4], [5.05, 9.68, 12.6], [10.71, 9.75, 7.57], [11.97, 5.12, 4.15], [8.58, 7.38, 1.84], [13.93, 0.67, 10.21], [12.4, 1.66, 6.34], [3.26, 2.69, 12.17], [0.31, 7.81, 1.98], [3.02, 13.21, 10.17], [8.86, 13.14, 11.78]], "Se": [[8.01, 7.63, 11.65], [12.86, 13.13, 3.69], [10.69, 9.75, 1.59], [5.71, 2.62, 1.54], [3.67, 11.53, 13.81], [6.75, 12.25, 10.55], [9.33, 13.19, 7.93], [2.23, 12.46, 7.81], [12.96, 8.32, 3.84], [12.72, 4.69, 11.78], [3.92, 0.77, 4.33], [12.64, 3.88, 7.73], [9.21, 5.14, 6.5], [8.22, 11.24, 13.43], [6.13, 1.23, 9.2], [7.96, 4.43, 13.89], [9.49, 2.3, 9.1], [6.69, 5.27, 9.14], [11.49, 10.23, 10.02], [10.11, 13.61, 1.89], [13.54, 11.1, 6.12], [0.53, 1.63, 5.75], [1.1, 5.55, 10.13], [11.85, 7.39, 7.13], [0.84, 2.04, 13.03], [3.65, 7.86, 4.05], [0.84, 1.2, 2.14], [12.96, 13.5, 14.33], [11.59, 0.66, 11.26], [11.24, 2.58, 4.22], [3.66, 4.52, 14.07], [8.43, 11.32, 4.77], [3.33, 7.76, 12.98], [8.36, 8.65, 8.05], [12.82, 13.48, 8.45], [13.57, 8.79, 12.74], [4.25, 10.22, 10.18], [10.93, 5.13, 1.74], [4.13, 3.49, 7.03], [3.2, 4.38, 3.48], [14.32, 4.72, 3.07], [6.74, 9.27, 1.56], [5.14, 9.82, 7.05], [4.59, 0.63, 12.94], [2.5, 1.35, 9.44], [0.65, 10.38, 1.41], [7.75, 0.92, 5.02], [9.47, 7.93, 4.23], [3.82, 11.45, 3.52], [0.69, 12.93, 11.37]]}}, "density": {"method": "The volume that VASP's r²SCAN+rVV10 gave after the learned potential's quench.", "known_error": "It was about 4% under the measured density in 32 chalcogenide glasses and films.", "g_per_cm3": 5.08}, "thermal_conductivity": {"method": "Calculated by the harmonic theory of Allen and Feldman, in r²SCAN+rVV10 without spin, by our plane-wave PAW DFT code. That relaxed the cell's atoms again at its volume, to 0.003 eV/Å, and found its force constants by perturbation theory, at 300 eV and Γ. They were interpolated to 4×4×4 wavevectors, with the long-ranged forces of the Born charges. A mode's diffusivity sums its couplings to the others by the heat flux, and we gave that sum's delta function a Gaussian's standard deviation of 0.34 meV, which is four spacings of the lower half of the modes. The modes have Bose–Einstein statistics, and the structure is frozen at every temperature. Anharmonicity, the long free paths of sound waves, any electrons' heat and a film's interfaces are left out.", "known_error": "It usually reads low, and it failed its check on changes. For about 35 chalcogenide glasses and films at room temperature, it gave a median of about 0.75 of the measured value, and 0.6 to 1.15 for eight in ten. Most bulk selenides read about 0.7, as did Ge₂Sb₂Te₅, the best-measured film, while one laboratory's films and two Te-rich glasses mostly read high. It followed the changes among bulk Ge–Ga–Se glasses, but among like tellurides it did worse than assuming none. Other temperatures are unchecked, and many such glasses soften or crystallise below 600 K.", "at_300_k_w_per_m_k": 0.164, "along_x_y_and_z_at_300_k_w_per_m_k": [0.141, 0.173, 0.179], "by_temperature_w_per_m_k": {"100 K": 0.147, "150 K": 0.157, "200 K": 0.161, "250 K": 0.163, "300 K": 0.164, "400 K": 0.165, "500 K": 0.166, "600 K": 0.166}}, "dielectric_response": {"method": "Perturbation theory in r²SCAN+rVV10 by our DFT code, on one shifted k-point, with the ions' part from the harmonic modes at Γ. One soft mode can dominate that part in a cell.", "known_error": "These weren't checked against measurements, and defect levels in a quenched cell's gap can inflate them. In 99 chalcogenide cells the electronic constant was a median 6% above that of a method in VASP, and the static one 9%. In this cell, the program warned that the k-points may be too few for this response.", "electronic_dielectric_constant": 10.9, "static_dielectric_constant": 20.8, "mean_born_charges_e": {"As": 0.42, "Sb": 2.88, "Se": -1.95}}, "run_times": ["r²SCAN+rVV10 relaxation, perturbation theory with a field and Allen–Feldman sums in our DFT code (100 atoms): 1,127 s on 16 vCPUs (AMD EPYC)."]}